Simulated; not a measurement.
{"series": "Ions by the loss of X from Si(hfac)X3, in the gas", "what_changes": "the ligand X", "about": "These values are gathered from the members' own records, and the series may have further members that aren't given here. A pair of members is compared in the methods that have both. The methods disagree on it if two put it in opposite orders, each by more than any stated margin, and it's otherwise too close to tell if one is within that margin. Signs are counted likewise. A percentage is null where the mean size is within the margin. Agreement between methods doesn't show that they're right.", "quantities": [{"quantity": "the threshold at 0 K of dissociative attachment, with the electron on what is lost, in eV", "methods_and_checks": ["A threshold is the least energy that an electron has to bring for the parts at rest, with no barrier or resonance calculated, and a negative one means that the step gives out energy. Single points in PySCF, in a triple-zeta basis with diffuse functions (quadruple zeta for CCSD(T)), on ωB97X-D3(BJ) structures, with a shared spin–orbit shift and, unless the value is vertical, zero-point energy. A member may never have been made. Each ion has the lowest form that any start reached. Other isomers weren't searched for, and may lie lower. Thresholds of attachment aren't checked against measurements."], "members": [{"member": "e⁻ + SiH3(hfac) → SiH2(hfac) + H⁻ (X = H)", "ωB97M-V": 0.92, "PBE0-D3(BJ)": 0.92, "r²SCAN-D4": 0.83, "B2GP-PLYP-D3(BJ)": 1.19}, {"member": "e⁻ + SiMe3(hfac) → SiMe2(hfac) + CH3⁻ (X = Me)", "ωB97M-V": 1.48, "PBE0-D3(BJ)": 1.44, "r²SCAN-D4": 1.32, "B2GP-PLYP-D3(BJ)": 1.57}, {"member": "e⁻ + SiF3(hfac) → SiF2(hfac) + F⁻ (X = F)", "ωB97M-V": 1.12, "PBE0-D3(BJ)": 0.99, "r²SCAN-D4": 1.05, "B2GP-PLYP-D3(BJ)": 1.14}, {"member": "e⁻ + SiCl3(hfac) → SiCl2(hfac) + Cl⁻ (X = Cl)", "ωB97M-V": -1.11, "PBE0-D3(BJ)": -1.21, "r²SCAN-D4": -1.27, "B2GP-PLYP-D3(BJ)": -1.04}], "agreement": {"margin": 0.05, "all methods": {"on_each_member's_sign": {"agree": 4, "disagree": 0}, "on_each_pair's_order": {"agree": 5, "disagree": 0, "too_close_to_tell": 1}}, "PBE0-D3(BJ) against ωB97M-V": {"on_each_member's_sign": {"agree": 4, "disagree": 0}, "on_each_pair's_order": {"agree": 6, "disagree": 0}, "mean_difference": -0.0675, "mean_absolute_difference_as_percent_of_the_mean_size": 5.8, "mean_absolute_difference_in_changes_between_members_as_percent_of_their_mean_size": 5.6}, "r²SCAN-D4 against ωB97M-V": {"on_each_member's_sign": {"agree": 4, "disagree": 0}, "on_each_pair's_order": {"agree": 6, "disagree": 0}, "mean_difference": -0.12, "mean_absolute_difference_as_percent_of_the_mean_size": 10.4, "mean_absolute_difference_in_changes_between_members_as_percent_of_their_mean_size": 4.3}, "B2GP-PLYP-D3(BJ) against ωB97M-V": {"on_each_member's_sign": {"agree": 4, "disagree": 0}, "on_each_pair's_order": {"agree": 5, "disagree": 0, "too_close_to_tell": 1}, "mean_difference": 0.112, "mean_absolute_difference_as_percent_of_the_mean_size": 9.7, "mean_absolute_difference_in_changes_between_members_as_percent_of_their_mean_size": 9.7}}}, {"quantity": "the threshold at 0 K of dissociative ionisation, in eV", "methods_and_checks": ["A threshold is the least energy that an electron has to bring for the parts at rest, with no barrier or resonance calculated, and a negative one means that the step gives out energy. Single points in PySCF, in a triple-zeta basis with diffuse functions (quadruple zeta for CCSD(T)), on ωB97X-D3(BJ) structures, with a shared spin–orbit shift and, unless the value is vertical, zero-point energy. A member may never have been made. Each ion has the lowest form that any start reached. Other isomers weren't searched for, and may lie lower. The check that follows covers only the members that are marked as within it. On 16 measured thresholds of dissociative ionisation (of halomethanes, three hydrides and three carbonyls), ωB97M-V is off by a mean of 0.25 eV (2.1%), which passes the limit of 3% that was set beforehand, as do its trends."], "members": [{"member": "e⁻ + SiMe3(hfac) → SiMe2(hfac)⁺ + CH3 + 2 e⁻ (X = Me)", "ωB97M-V": 8.6, "PBE0-D3(BJ)": 8.47, "r²SCAN-D4": 8.32, "B2GP-PLYP-D3(BJ)": 8.53}, {"member": "e⁻ + SiF3(hfac) → SiF2(hfac)⁺ + F + 2 e⁻ (X = F)", "ωB97M-V": 12.43, "PBE0-D3(BJ)": 12.25, "r²SCAN-D4": 12.36, "B2GP-PLYP-D3(BJ)": 12.42}, {"member": "e⁻ + SiCl3(hfac) → SiCl2(hfac)⁺ + Cl + 2 e⁻ (X = Cl)", "ωB97M-V": 10.13, "PBE0-D3(BJ)": 10.02, "r²SCAN-D4": 10.01, "B2GP-PLYP-D3(BJ)": 10.07}], "agreement": {"margin": 0.05, "all methods": {"on_each_member's_sign": {"agree": 3, "disagree": 0}, "on_each_pair's_order": {"agree": 3, "disagree": 0}}, "PBE0-D3(BJ) against ωB97M-V": {"on_each_member's_sign": {"agree": 3, "disagree": 0}, "on_each_pair's_order": {"agree": 3, "disagree": 0}, "mean_difference": -0.14, "mean_absolute_difference_as_percent_of_the_mean_size": 1.3, "mean_absolute_difference_in_changes_between_members_as_percent_of_their_mean_size": 1.8}, "r²SCAN-D4 against ωB97M-V": {"on_each_member's_sign": {"agree": 3, "disagree": 0}, "on_each_pair's_order": {"agree": 3, "disagree": 0}, "mean_difference": -0.157, "mean_absolute_difference_as_percent_of_the_mean_size": 1.5, "mean_absolute_difference_in_changes_between_members_as_percent_of_their_mean_size": 5.5}, "B2GP-PLYP-D3(BJ) against ωB97M-V": {"on_each_member's_sign": {"agree": 3, "disagree": 0}, "on_each_pair's_order": {"agree": 3, "disagree": 0}, "mean_difference": -0.0467, "mean_absolute_difference_as_percent_of_the_mean_size": 0.4, "mean_absolute_difference_in_changes_between_members_as_percent_of_their_mean_size": 1.6}}}, {"quantity": "the threshold at 0 K of dissociative attachment, with the electron on what remains, in eV", "methods_and_checks": ["A threshold is the least energy that an electron has to bring for the parts at rest, with no barrier or resonance calculated, and a negative one means that the step gives out energy. Single points in PySCF, in a triple-zeta basis with diffuse functions (quadruple zeta for CCSD(T)), on ωB97X-D3(BJ) structures, with a shared spin–orbit shift and, unless the value is vertical, zero-point energy. A member may never have been made. Each ion has the lowest form that any start reached. Other isomers weren't searched for, and may lie lower. Thresholds of attachment aren't checked against measurements."], "members": [{"member": "e⁻ + SiMe3(hfac) → SiMe2(hfac)⁻ + CH3 (X = Me)", "ωB97M-V": -0.16, "PBE0-D3(BJ)": -0.2, "r²SCAN-D4": -0.41, "B2GP-PLYP-D3(BJ)": -0.22}, {"member": "e⁻ + SiF3(hfac) → SiF2(hfac)⁻ + F (X = F)", "ωB97M-V": 2.23, "PBE0-D3(BJ)": 2.1, "r²SCAN-D4": 2.23, "B2GP-PLYP-D3(BJ)": 2.24}, {"member": "e⁻ + SiCl3(hfac) → SiCl2(hfac)⁻ + Cl (X = Cl)", "ωB97M-V": 0.24, "PBE0-D3(BJ)": 0.2, "r²SCAN-D4": 0.18, "B2GP-PLYP-D3(BJ)": 0.2}], "agreement": {"margin": 0.05, "all methods": {"on_each_member's_sign": {"agree": 3, "disagree": 0}, "on_each_pair's_order": {"agree": 3, "disagree": 0}}, "PBE0-D3(BJ) against ωB97M-V": {"on_each_member's_sign": {"agree": 3, "disagree": 0}, "on_each_pair's_order": {"agree": 3, "disagree": 0}, "mean_difference": -0.07, "mean_absolute_difference_as_percent_of_the_mean_size": 8.0, "mean_absolute_difference_in_changes_between_members_as_percent_of_their_mean_size": 3.8}, "r²SCAN-D4 against ωB97M-V": {"on_each_member's_sign": {"agree": 3, "disagree": 0}, "on_each_pair's_order": {"agree": 3, "disagree": 0}, "mean_difference": -0.103, "mean_absolute_difference_as_percent_of_the_mean_size": 11.8, "mean_absolute_difference_in_changes_between_members_as_percent_of_their_mean_size": 10.5}, "B2GP-PLYP-D3(BJ) against ωB97M-V": {"on_each_member's_sign": {"agree": 3, "disagree": 0}, "on_each_pair's_order": {"agree": 3, "disagree": 0}, "mean_difference": -0.03, "mean_absolute_difference_as_percent_of_the_mean_size": 4.2, "mean_absolute_difference_in_changes_between_members_as_percent_of_their_mean_size": 2.9}}}]}